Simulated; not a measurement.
{"formula": "FeGaTeO6", "space_group": "P-31c", "property": "infrared spectrum", "method": {"name": "r²SCAN+U (U = 2.5 eV on Fe), from the harmonic vibrations at Γ and the Born charges, with those charges from Berry phases, and with the electronic permittivity in HSE06", "program": "dft", "known_error": "In our tests of r²SCAN on 200 measured infrared and Raman lines of 41 crystals, half of the frequencies were within 1.6% and nine in ten within 7%, soft ones worst, but no intensity was compared with a measurement; none of those tests was on a magnet."}, "notes": ["In our tests HSE06's electronic permittivity was 5% below the measured one in MnO, and 7 to 25% below PBEsol+U's in four oxides.", "By symmetry, the optical modes are 3A1g + 8Eg, seen in Raman spectra alone; 5A2u + 9Eu, seen in infrared spectra alone; and 4A1u + 5A2g, seen in neither.", "Only a few kinds of bond are examined in naming a mode's motion, so it may also stretch others.", "The lines are at their harmonic, transverse frequencies. Stability away from Γ wasn't calculated. Intensities are areas, averaged over directions and for a mole of the formula as it's written. A relative one has the largest as 100, and is null where symmetry forbids the line. Brackets give the direction of the field that is absorbed. Only the main shares of the kinetic energy are given.", "The values leave out spin–orbit coupling.", "The remaining notes are on the crystal's structure and ground state.", "In our tests on oxides, the gap in r²SCAN with a U missed measured ones by 0.5 eV on average, and was about as often too wide as too narrow.", "r²SCAN+U can choose the wrong magnetic order, or give one to a crystal that really has none."], "structure": {"cell": {"a": 5.005, "c": 8.782}, "sites": [["Fe", "2b", 0, 0, 0], ["Ga", "2c", "1/3", "2/3", 0.25], ["Te", "2d", "2/3", "1/3", 0.25], ["O", "12i", 0.0073, 0.3476, 0.6303]], "relaxed_in": "r²SCAN+U (U = 2.5 eV on Fe)", "starting_structure": "a calculated one from the Alexandria database"}, "values": {"infrared_active_lines": 14, "strongest_line_cm-1": 512, "its_intensity_km_per_mol": 1829, "total_intensity_km_per_mol": 8122, "highest_polar_longitudinal_frequency_cm-1": 755, "lines": [{"frequency_cm-1": 117, "symmetry": "Eg", "relative_intensity": null, "raman_active": true, "kinetic_energy": "Te 45%, Ga 29%, O 26%"}, {"frequency_cm-1": 128, "symmetry": "A2g", "relative_intensity": null, "raman_active": false, "kinetic_energy": "Ga 66%, Te 29%"}, {"frequency_cm-1": 148, "symmetry": "A2u (∥ c)", "relative_intensity": 0, "raman_active": false, "kinetic_energy": "Ga 64%, Te 32%"}, {"frequency_cm-1": 174, "symmetry": "A2g", "relative_intensity": null, "raman_active": false, "kinetic_energy": "Te 53%, O 24%, Ga 22%"}, {"frequency_cm-1": 185, "symmetry": "Eu (⊥ c)", "relative_intensity": 0, "raman_active": false, "kinetic_energy": "Fe 89%"}, {"frequency_cm-1": 209, "symmetry": "A2u (∥ c)", "relative_intensity": 41, "raman_active": false, "kinetic_energy": "Fe 72%, O 26%"}, {"frequency_cm-1": 220, "symmetry": "Eu (⊥ c)", "relative_intensity": 41, "raman_active": false, "kinetic_energy": "Fe 82%"}, {"frequency_cm-1": 247, "symmetry": "Eu (⊥ c)", "relative_intensity": 1, "raman_active": false, "kinetic_energy": "O 86%"}, {"frequency_cm-1": 273, "symmetry": "A1u", "relative_intensity": null, "raman_active": false, "kinetic_energy": "Fe 95%"}, {"frequency_cm-1": 292, "symmetry": "Eg", "relative_intensity": null, "raman_active": true, "kinetic_energy": "O 43%, Ga 40%, Te 16%"}, {"frequency_cm-1": 311, "symmetry": "Eu (⊥ c)", "relative_intensity": 64, "raman_active": false, "kinetic_energy": "Ga 48%, O 48%"}, {"frequency_cm-1": 330, "symmetry": "A2u (∥ c)", "relative_intensity": 2, "raman_active": false, "kinetic_energy": "O 79%"}, {"frequency_cm-1": 340, "symmetry": "Eg", "relative_intensity": null, "raman_active": true, "kinetic_energy": "O 69%, Ga 27%"}, {"frequency_cm-1": 354, "symmetry": "Eu (⊥ c)", "relative_intensity": 17, "raman_active": false, "kinetic_energy": "O 47%, Te 34%"}, {"frequency_cm-1": 369, "symmetry": "Eg", "relative_intensity": null, "raman_active": true, "kinetic_energy": "O 80%, Te 19%"}, {"frequency_cm-1": 381, "symmetry": "A2g", "relative_intensity": null, "raman_active": false, "kinetic_energy": "O 94%"}, {"frequency_cm-1": 401, "symmetry": "A1u", "relative_intensity": null, "raman_active": false, "kinetic_energy": "O 99%"}, {"frequency_cm-1": 420, "symmetry": "Eu (⊥ c)", "relative_intensity": 49, "raman_active": false, "kinetic_energy": "O 95%", "motion": "stretches Ga–O"}, {"frequency_cm-1": 422, "symmetry": "Eg", "relative_intensity": null, "raman_active": true, "kinetic_energy": "O 93%", "motion": "stretches Ga–O"}, {"frequency_cm-1": 447, "symmetry": "A1g", "relative_intensity": null, "raman_active": true, "kinetic_energy": "O 100%"}, {"frequency_cm-1": 454, "symmetry": "A2u (∥ c)", "relative_intensity": 66, "raman_active": false, "kinetic_energy": "O 73%", "motion": "stretches Ga–O"}, {"frequency_cm-1": 512, "symmetry": "Eu (⊥ c)", "relative_intensity": 100, "raman_active": false, "kinetic_energy": "O 90%", "motion": "stretches Ga–O"}, {"frequency_cm-1": 518, "symmetry": "A2g", "relative_intensity": null, "raman_active": false, "kinetic_energy": "O 93%", "motion": "stretches Ga–O"}, {"frequency_cm-1": 539, "symmetry": "Eg", "relative_intensity": null, "raman_active": true, "kinetic_energy": "O 94%", "motion": "stretches Ga–O"}, {"frequency_cm-1": 581, "symmetry": "Eg", "relative_intensity": null, "raman_active": true, "kinetic_energy": "O 100%", "motion": "stretches Te–O"}, {"frequency_cm-1": 589, "symmetry": "A1g", "relative_intensity": null, "raman_active": true, "kinetic_energy": "O 100%", "motion": "stretches Ga–O"}, {"frequency_cm-1": 597, "symmetry": "Eu (⊥ c)", "relative_intensity": 3, "raman_active": false, "kinetic_energy": "O 100%", "motion": "stretches Te–O"}, {"frequency_cm-1": 603, "symmetry": "A1u", "relative_intensity": null, "raman_active": false, "kinetic_energy": "O 98%", "motion": "stretches Ga–O"}, {"frequency_cm-1": 614, "symmetry": "A2u (∥ c)", "relative_intensity": 34, "raman_active": false, "kinetic_energy": "O 91%", "motion": "stretches Te–O"}, {"frequency_cm-1": 656, "symmetry": "Eg", "relative_intensity": null, "raman_active": true, "kinetic_energy": "O 94%", "motion": "stretches Te–O"}, {"frequency_cm-1": 676, "symmetry": "Eu (⊥ c)", "relative_intensity": 25, "raman_active": false, "kinetic_energy": "O 96%", "motion": "stretches Te–O"}, {"frequency_cm-1": 706, "symmetry": "A1u", "relative_intensity": null, "raman_active": false, "kinetic_energy": "O 98%", "motion": "stretches Te–O"}, {"frequency_cm-1": 715, "symmetry": "A1g", "relative_intensity": null, "raman_active": true, "kinetic_energy": "O 100%", "motion": "stretches Te–O"}, {"frequency_cm-1": 740, "symmetry": "A2g", "relative_intensity": null, "raman_active": false, "kinetic_energy": "O 84%", "motion": "stretches Te–O"}]}, "ground_state": {"method": "r²SCAN+U", "program": "dft", "energy_above_hull_meV_per_atom": 71, "magnetic_order": "antiferromagnetic"}, "notes_on_the_results": {"notes": ["The Born charges, as means over directions and each element's atoms, are 4.26 for Fe, 3.35 for Ga, 5.53 for Te and −2.19 for O. A line's dipole needn't follow from the mean Born charges, since their principal values run from −3.23 to −1.27 for O."]}, "run_times": {"this_property": ["r²SCAN+U finite-difference Γ-point phonons with their ground state (18 atoms, 75 k-points, spin-polarised): 2.9 min on 16 vCPUs (AMD EPYC).", "r²SCAN+U single point with Berry-phase polarisation, 10 runs (18 atoms, 144 k-points, spin-polarised): 8 to 33 s each on 16 vCPUs (AMD EPYC), summing to 4.3 min.", "HSE06 single point (18 atoms, 32 k-points, spin-polarised): 27 s on 16 vCPUs (AMD EPYC).", "HSE06 DFPT permittivity and Born charges with their ground state (18 atoms, 32 k-points, further k-points of its own for the field's response, spin-polarised): 4.6 min on 32 vCPUs (AMD EPYC).", "Together these used 4.5 vCPU-hours."]}}